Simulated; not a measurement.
{"formula": "FeAlIrO6", "space_group": "P-31c", "property": "orbital make-up of the electronic states", "method": {"name": "r²SCAN+U (U = 2.5 eV on Fe), with Löwdin's projections of the states", "program": "our DFT code", "known_error": "In our tests on eleven compounds of Cr to Ni, VASP's U, which acts on other orbitals than our DFT code's, gave the d states 1 to 9 points more of the valence edge, in one made the lowest empty state another band's, and moved the d states' centre up by up to 0.4 eV and the anion's p down by up to 0.6 in the five where those were compared, while another choice of orbitals often changes a share by 10 to 60% of itself."}, "notes": ["Our DFT code projects the states on free atoms' orbitals, made orthogonal by Löwdin's method, and our own script averages over energy, so counts and shares are approximate.", "A shell's centre is the mean energy of the middle 80% of its filled states, over all its element's atoms, and its marks are the means around their 10% and 90% points. Its count includes its share of the bonds, so a formally empty shell has one too.", "What a shell has below the lowest energy that is counted, as in the 2s bands of N, O and F, is left out, so its count can be short.", "Energies are from the Fermi level, and states are counted down to −12 eV. A shell may have gaps between its marks, so its centre is a mean and needn't be a level. Weight in a distant band can pull a mark far out, and the centre too.", "The U lowers the filled states of the shell that it acts on and raises the empty ones, so these figures depend on its size.", "Densities of states are of both spins, and are converged to about 5%, except beside narrow peaks and in dips. Those at the Fermi level are averaged over about 0.1 eV, so beside a steep edge they take in its tail.", "The rest of the states lies in shells that aren't named, such as most elements' outer s, or in no orbital, as between the atoms. Most metals' empty p shells aren't projected on, so their neighbours' counts and shares take in part of that weight.", "These states are calculated without spin–orbit coupling, which would split Ir 5d.", "The remaining notes are on the crystal's structure and ground state.", "A non-collinear magnetic order, of which none was calculated, may be lower.", "The ground state's two gaps alone don't show whether spin–orbit coupling has inverted the bands.", "The magnetic orders were compared without spin–orbit coupling, which is strong on Ir, and can change which is lowest.", "r²SCAN+U can choose the wrong magnetic order, or give one to a crystal that really has none."], "caution": "Some of these results are doubtful; see the notes after them.", "structure": {"cell": {"a": 4.893, "c": 8.657}, "sites": [["Fe", "2b", 0, 0, 0], ["Al", "2c", "1/3", "2/3", 0.25], ["Ir", "2d", "2/3", "1/3", 0.25], ["O", "12i", 0.006, 0.3486, 0.131]], "relaxed_in": "r²SCAN+U (U = 2.5 eV on Fe)", "starting_structure": "a calculated one from the Alexandria database"}, "values": {"filled_shells": {"Fe 3d": {"electrons_per_atom": 5.6, "centre_eV": -6.43, "lower_mark_eV": -7.9, "upper_mark_eV": -2.5}, "Al 3p": {"electrons_per_atom": 0.6, "centre_eV": -5.11, "lower_mark_eV": -7.5, "upper_mark_eV": -2.3}, "Ir 5d": {"electrons_per_atom": 6.1, "centre_eV": -5.12, "lower_mark_eV": -7.6, "upper_mark_eV": -0.8}, "O 2p": {"electrons_per_atom": 5.0, "centre_eV": -3.62, "lower_mark_eV": -7.1, "upper_mark_eV": -1.1}}, "states_at_the_fermi_level_per_eV_per_atom": 0.075, "mean_states_per_eV_per_atom_in_ranges_from_the_fermi_level": {"−1.5 to 0 eV": 0.46, "−0.3 to 0 eV": 0.3, "0 to 0.3 eV": 0.06, "0 to 1.5 eV": 0.22}, "shares_at_the_fermi_level_percent": {"O 2p": 65, "Ir 5d": 29, "Fe 3d": 4, "the rest": 1}, "states_at_the_fermi_level_per_eV_per_atom_of_its_element": {"Fe 3d": 0.029, "Al 3p": 0.002, "Ir 5d": 0.2, "O 2p": 0.073}}, "ground_state": {"method": "r²SCAN+U", "program": "our DFT code", "energy_above_hull_meV_per_atom": 78, "magnetic_order": "ferrimagnetic", "kind_of_order_is_decided_in_this_method": false}, "notes_on_the_results": {"notes": ["Averaged over about 0.1 eV, the curve that gives the ranges' means has 0.148 at its own Fermi level, so the figures at the Fermi level depend much on how the states are smeared and sampled.", "Within 1.5 eV of the Fermi level the density of states, per eV and atom and averaged over about 0.1 eV, is highest (0.61) at −0.70 eV. Within 1.5 eV of the Fermi level it is lowest (0.018) at the upper end of that range.", "The remaining notes are on the crystal's structure and ground state.", "The magnetic order is undecided, since the lowest states are too close to rank with confidence.", "The gap depends on the order: in r²SCAN+U and on the same k-points, another state, with opposed spins and no net moment, has a gap of 0.40 eV.", "The electrons with a U may settle in several states, and this is the lowest that a search found in this cell.", "The crystal comes out as a metal with its U, which suits insulators: a U favours moments, and an order of charges or orbitals that would open a gap can be missed."]}, "run_times": {"this_property": ["Our DFT code, r²SCAN+U single point with density of states (18 atoms, 324 k-points, 2,048-point k-mesh for the density of states, spin-polarised): 71 s on 16 vCPUs (AMD EPYC)."]}}